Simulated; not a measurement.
{"formula": "Zr2VPdN", "space_group": "P4/mmm", "property": "magnetic moments under pressure", "method": {"name": "r²SCAN, from cells of slightly less and more volume with the shape and atoms relaxed, at 0 K", "program": "dft", "known_error": "In our tests of r²SCAN on three strongly magnetic metals, the net moment's fall with pressure was within 12% of the measured one in two of them, but three times too small in YFe₂, and in 29 crystals whose d ln m/d ln V was 1 or more, another meta-GGA found no magnetic order in half, and typically differed by a factor of two in the rest."}, "notes": ["The remaining notes are on the crystal's structure and ground state.", "r²SCAN can give a metal moments that are too large, or that the real one lacks, and can choose the wrong order."], "values": {"log_moment_slope_with_log_volume": 1.38, "hydrostatic_bulk_modulus_GPa": 175}, "structure": {"cell": {"a": 4.466, "c": 3.938}, "sites": [["Zr", "2e", 0, 0.5, 0.5], ["V", "1a", 0, 0, 0], ["Pd", "1c", 0.5, 0.5, 0], ["N", "1b", 0, 0, 0.5]], "relaxed_in": "r²SCAN", "starting_structure": "a calculated one from the Alexandria database"}, "ground_state": {"method": "r²SCAN", "program": "dft", "energy_above_hull_meV_per_atom": 37, "magnetic_order": "antiferromagnetic"}, "notes_on_the_results": {"notes": ["With 2% less and more volume (steps of 0.02 in ln V), and the shape and atoms relaxed, in the same magnetic order, the pressure changes by +3.65 and −3.35 GPa, which is a bulk modulus of 175 GPa. Each 1% of volume changes a by 0.33% and c by 0.35%.", "The integral of the spin density's size, which is 0.50 μB per atom, changes by −2.78% when squeezed and by +2.74% when stretched, so d ln m/d ln V is 1.38."]}, "run_times": {"this_property": ["r²SCAN relaxation in a fixed cell, 5 runs (10 atoms, 576 k-points, spin-polarised, 1 step): 12 to 20 s each on 16 vCPUs, summing to 89 s."]}}